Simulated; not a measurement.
{"material": "amorphous LaYO₃ on 4H-SiC", "family": "amorphous insulators on GaN and silicon carbide", "design": {"channel": "4H-SiC", "host": "Y", "guest": "La", "share": 0.5, "nitrogen": 0}, "what": "one periodic stack of amorphous LaYO₃ and 4H-SiC(0001), with two interfaces", "formula": "La18Y18C120H24O66Si120", "method": "Quenched from the melt with the learned potential PET-MAD, and partly relaxed in r²SCAN with the channel's inner planes held. The barriers use this stack's line-up, HSE06 edges for the channel, and dielectric-dependent PBE0 edges for the vibrating glass. The channel is two mirrored halves, whose backs are capped with hydrogen and face each other across a gap.", "check_against_measurements": {"summary": "Barriers for holes were compared with 18 photoemission values from three groups, mostly of simple oxides on GaN. A change of insulator within one group's values was 0.63 eV off, against 1.03 eV for predicting no change, but among the metal oxides alone it was hardly better than predicting no change. Barriers for electrons failed the same check (1.6 eV off, no better than no change), and oxynitrides, the interface's own dipole and the other properties are unchecked.", "properties": {"barrier for holes": {"bar": "missed, with an error in a change of 0.63 eV, where 0.5 was allowed and predicting no change gives 1.03", "least_change_taken_as_resolved": "0.65 eV"}}, "failed": {"barrier for electrons": "an error in a change of 1.63 eV, against a bar of 0.50 and 1.60 for predicting no change"}}, "known_limit": "Against 12 measured cases on GaN and SiC, ten of this method's conduction edges were within about 0.8 eV, as often high as low. MgO's was about 3 eV too low, and that of an oxide of Al and Ti 1.5 eV too high. So a change in the barrier for electrons between insulators was no better than predicting none.", "caveats": ["By our own rule, a cell is partly crystallised if its cations' strongest Bragg peak is over half a perfect crystal's. Glassy ones have 0.15 to 0.4 of it, and some lie between.", "The hybrid's gaps of these glasses can miss those of real films by about 2 eV either way. Silica's is 9.9 eV against a measured 8.9 (Afanas'ev and Stesmans, 2000), and MgO's barriers on GaN are 2.3 eV for holes and 0.1 for electrons, against a measured 1.2 and 2.8 (Supardan and colleagues, 2019)."], "caution": "Some of these results are doubtful; see the notes after them.", "quench_ps": 13.8, "partly_crystallised": false, "strongest_bragg_peak_of_the_cations": 0.454, "barriers_ev": {"electrons": 0.695, "holes": 1.554}, "r2scan_gap_at_one_k_point_ev": 1.29, "largest_force_left_ev_angstrom": 0.513, "structure_from_learned_potential": {"lattice_angstrom": [[9.228, 5.328, 0.0], [-9.228, 5.328, 0.0], [0.0, 0.0, 45.869]], "sites_fractional": [["Si", 0.0024, 0.5, 0.5987], ["Si", 0.1707, 0.8393, 0.5987], ["Si", 0.0038, 0.0035, 0.597], ["Si", 0.1677, 0.3325, 0.5913], ["Si", 0.3322, 0.6677, 0.5979], ["Si", 0.337, 0.1729, 0.5979], ["Si", 0.499, 0.4999, 0.5982], ["Si", 0.6672, 0.8353, 0.5979], ["Si", 0.502, 0.0007, 0.5998], ["Si", 0.668, 0.3352, 0.5988], ["Si", 0.8378, 0.6703, 0.5983], ["Si", 0.8354, 0.1649, 0.5987], ["C", 0.1665, 0.6686, 0.5845], ["C", 0.3371, 0.0038, 0.5846], ["C", 0.1694, 0.1671, 0.5822], ["C", 0.335, 0.5029, 0.5831], ["C", 0.4995, 0.8339, 0.5843], ["C", 0.5033, 0.3367, 0.5837], ["C", 0.6682, 0.6675, 0.5846], ["C", 0.8348, 0.0005, 0.5836], ["C", 0.6686, 0.1673, 0.5851], ["C", 0.8364, 0.5017, 0.5847], ["C", 0.003, 0.8355, 0.584], ["C", 0.9992, 0.3334, 0.5834], ["Si", 0.1664, 0.6673, 0.5431], ["Si", 0.3343, 0.0006, 0.5433], ["Si", 0.1671, 0.1664, 0.5416], ["Si", 0.334, 0.5007, 0.542], ["Si", 0.4998, 0.8338, 0.5431], ["Si", 0.501, 0.3339, 0.5429], ["Si", 0.6671, 0.6667, 0.5431], ["Si", 0.8331, 0.9999, 0.5428], ["Si", 0.6664, 0.1664, 0.5435], ["Si", 0.8338, 0.5003, 0.5432], ["Si", 0.0003, 0.8333, 0.5429], ["Si", 0.9992, 0.3333, 0.5422], ["C", 0.1667, 0.5, 0.5289], ["C", 0.3333, 0.8333, 0.5289], ["C", 0.1667, 1.0, 0.5289], ["C", 0.3333, 0.3333, 0.5289], ["C", 0.5, 0.6667, 0.5289], ["C", 0.5, 0.1667, 0.5289], ["C", 0.6667, 0.5, 0.5289], ["C", 0.8333, 0.8333, 0.5289], ["C", 0.6667, 1.0, 0.5289], ["C", 0.8333, 0.3333, 0.5289], ["C", 0.0, 0.6667, 0.5289], ["C", 0.0, 0.1667, 0.5289], ["Si", 0.1667, 0.5, 0.4877], ["Si", 0.3333, 0.8333, 0.4877], ["Si", 0.1667, 1.0, 0.4877], ["Si", 0.3333, 0.3333, 0.4877], ["Si", 0.5, 0.6667, 0.4877], ["Si", 0.5, 0.1667, 0.4877], ["Si", 0.6667, 0.5, 0.4877], ["Si", 0.8333, 0.8333, 0.4877], ["Si", 0.6667, 1.0, 0.4877], ["Si", 0.8333, 0.3333, 0.4877], ["Si", 0.0, 0.6667, 0.4877], ["Si", 0.0, 0.1667, 0.4877], ["C", 0.1667, 0.6667, 0.4739], ["C", 0.3333, 0.0, 0.4739], ["C", 0.1667, 0.1667, 0.4739], ["C", 0.3333, 0.5, 0.4739], ["C", 0.5, 0.8333, 0.4739], ["C", 0.5, 0.3333, 0.4739], ["C", 0.6667, 0.6667, 0.4739], ["C", 0.8333, 0.0, 0.4739], ["C", 0.6667, 0.1667, 0.4739], ["C", 0.8333, 0.5, 0.4739], ["C", 0.0, 0.8333, 0.4739], ["C", 0.0, 0.3333, 0.4739], ["Si", 0.1667, 0.6667, 0.4328], ["Si", 0.3333, 0.0, 0.4328], ["Si", 0.1667, 0.1667, 0.4328], ["Si", 0.3333, 0.5, 0.4328], ["Si", 0.5, 0.8333, 0.4328], ["Si", 0.5, 0.3333, 0.4328], ["Si", 0.6667, 0.6667, 0.4328], ["Si", 0.8333, 0.0, 0.4328], ["Si", 0.6667, 0.1667, 0.4328], ["Si", 0.8333, 0.5, 0.4328], ["Si", 0.0, 0.8333, 0.4328], ["Si", 0.0, 0.3333, 0.4328], ["C", 1.0, 0.5, 0.4192], ["C", 0.1667, 0.8333, 0.4192], ["C", 0.0, 0.0, 0.4192], ["C", 0.1667, 0.3333, 0.4192], ["C", 0.3333, 0.6667, 0.4192], ["C", 0.3333, 0.1667, 0.4192], ["C", 0.5, 0.5, 0.4192], ["C", 0.6667, 0.8333, 0.4192], ["C", 0.5, 1.0, 0.4192], ["C", 0.6667, 0.3333, 0.4192], ["C", 0.8333, 0.6667, 0.4192], ["C", 0.8333, 0.1667, 0.4192], ["Si", 1.0, 0.5, 0.3779], ["Si", 0.1667, 0.8333, 0.3779], ["Si", 0.0, 0.0, 0.3779], ["Si", 0.1667, 0.3333, 0.3779], ["Si", 0.3333, 0.6667, 0.3779], ["Si", 0.3333, 0.1667, 0.3779], ["Si", 0.5, 0.5, 0.3779], ["Si", 0.6667, 0.8333, 0.3779], ["Si", 0.5, 1.0, 0.3779], ["Si", 0.6667, 0.3333, 0.3779], ["Si", 0.8333, 0.6667, 0.3779], ["Si", 0.8333, 0.1667, 0.3779], ["C", 0.1667, 0.6667, 0.3641], ["C", 0.3333, 0.0, 0.3641], ["C", 0.1667, 0.1667, 0.3641], ["C", 0.3333, 0.5, 0.3641], ["C", 0.5, 0.8333, 0.3641], ["C", 0.5, 0.3333, 0.3641], ["C", 0.6667, 0.6667, 0.3641], ["C", 0.8333, 0.0, 0.3641], ["C", 0.6667, 0.1667, 0.3641], ["C", 0.8333, 0.5, 0.3641], ["C", 0.0, 0.8333, 0.3641], ["C", 0.0, 0.3333, 0.3641], ["H", 0.1667, 0.6667, 0.3408], ["H", 0.3333, 0.0, 0.3408], ["H", 0.1667, 0.1667, 0.3408], ["H", 0.3333, 0.5, 0.3408], ["H", 0.5, 0.8333, 0.3408], ["H", 0.5, 0.3333, 0.3408], ["H", 0.6667, 0.6667, 0.3408], ["H", 0.8333, 0.0, 0.3408], ["H", 0.6667, 0.1667, 0.3408], ["H", 0.8333, 0.5, 0.3408], ["H", 0.0, 0.8333, 0.3408], ["H", 0.0, 0.3333, 0.3408], ["Si", 0.003, 0.5051, 0.9995], ["Si", 0.1721, 0.8377, 0.9998], ["Si", 0.999, 0.9978, 0.9965], ["Si", 0.1666, 0.3386, 0.9993], ["Si", 0.333, 0.6703, 0.0053], ["Si", 0.3349, 0.1688, 0.9985], ["Si", 0.5011, 0.4999, 0.0003], ["Si", 0.6596, 0.8256, 0.9989], ["Si", 0.5063, 0.0024, 0.0014], ["Si", 0.671, 0.3313, 0.9997], ["Si", 0.8293, 0.6633, 0.9988], ["Si", 0.8335, 0.1655, 0.0003], ["C", 0.1656, 0.6693, 0.0148], ["C", 0.3369, 0.0038, 0.0137], ["C", 0.1659, 0.168, 0.0119], ["C", 0.3347, 0.5008, 0.0144], ["C", 0.5016, 0.8347, 0.0153], ["C", 0.5024, 0.3334, 0.013], ["C", 0.6659, 0.6651, 0.014], ["C", 0.8311, 0.9954, 0.0122], ["C", 0.6702, 0.1682, 0.015], ["C", 0.8345, 0.5005, 0.0135], ["C", 0.9998, 0.8323, 0.0121], ["C", 0.0004, 0.3359, 0.0135], ["Si", 0.1661, 0.6671, 0.0556], ["Si", 0.3338, 0.0011, 0.0547], ["Si", 0.166, 0.1665, 0.0538], ["Si", 0.3336, 0.4999, 0.0555], ["Si", 0.5006, 0.8337, 0.0558], ["Si", 0.5005, 0.3331, 0.0545], ["Si", 0.6669, 0.6666, 0.0548], ["Si", 0.8331, 0.9988, 0.054], ["Si", 0.6674, 0.1673, 0.0553], ["Si", 0.8335, 0.5001, 0.0546], ["Si", 0.9997, 0.8334, 0.0539], ["Si", 0.9998, 0.3336, 0.0546], ["C", 0.1667, 0.5, 0.0685], ["C", 0.3333, 0.8333, 0.0685], ["C", 0.1667, 1.0, 0.0685], ["C", 0.3333, 0.3333, 0.0685], ["C", 0.5, 0.6667, 0.0685], ["C", 0.5, 0.1667, 0.0685], ["C", 0.6667, 0.5, 0.0685], ["C", 0.8333, 0.8333, 0.0685], ["C", 0.6667, 1.0, 0.0685], ["C", 0.8333, 0.3333, 0.0685], ["C", 0.0, 0.6667, 0.0685], ["C", 0.0, 0.1667, 0.0685], ["Si", 0.1667, 0.5, 0.1098], ["Si", 0.3333, 0.8333, 0.1098], ["Si", 0.1667, 1.0, 0.1098], ["Si", 0.3333, 0.3333, 0.1098], ["Si", 0.5, 0.6667, 0.1098], ["Si", 0.5, 0.1667, 0.1098], ["Si", 0.6667, 0.5, 0.1098], ["Si", 0.8333, 0.8333, 0.1098], ["Si", 0.6667, 1.0, 0.1098], ["Si", 0.8333, 0.3333, 0.1098], ["Si", 0.0, 0.6667, 0.1098], ["Si", 0.0, 0.1667, 0.1098], ["C", 0.1667, 0.6667, 0.1235], ["C", 0.3333, 0.0, 0.1235], ["C", 0.1667, 0.1667, 0.1235], ["C", 0.3333, 0.5, 0.1235], ["C", 0.5, 0.8333, 0.1235], ["C", 0.5, 0.3333, 0.1235], ["C", 0.6667, 0.6667, 0.1235], ["C", 0.8333, 0.0, 0.1235], ["C", 0.6667, 0.1667, 0.1235], ["C", 0.8333, 0.5, 0.1235], ["C", 0.0, 0.8333, 0.1235], ["C", 0.0, 0.3333, 0.1235], ["Si", 0.1667, 0.6667, 0.1647], ["Si", 0.3333, 0.0, 0.1647], ["Si", 0.1667, 0.1667, 0.1647], ["Si", 0.3333, 0.5, 0.1647], ["Si", 0.5, 0.8333, 0.1647], ["Si", 0.5, 0.3333, 0.1647], ["Si", 0.6667, 0.6667, 0.1647], ["Si", 0.8333, 0.0, 0.1647], ["Si", 0.6667, 0.1667, 0.1647], ["Si", 0.8333, 0.5, 0.1647], ["Si", 0.0, 0.8333, 0.1647], ["Si", 0.0, 0.3333, 0.1647], ["C", 1.0, 0.5, 0.1783], ["C", 0.1667, 0.8333, 0.1783], ["C", 0.0, 0.0, 0.1783], ["C", 0.1667, 0.3333, 0.1783], ["C", 0.3333, 0.6667, 0.1783], ["C", 0.3333, 0.1667, 0.1783], ["C", 0.5, 0.5, 0.1783], ["C", 0.6667, 0.8333, 0.1783], ["C", 0.5, 1.0, 0.1783], ["C", 0.6667, 0.3333, 0.1783], ["C", 0.8333, 0.6667, 0.1783], ["C", 0.8333, 0.1667, 0.1783], ["Si", 1.0, 0.5, 0.2196], ["Si", 0.1667, 0.8333, 0.2196], ["Si", 0.0, 0.0, 0.2196], ["Si", 0.1667, 0.3333, 0.2196], ["Si", 0.3333, 0.6667, 0.2196], ["Si", 0.3333, 0.1667, 0.2196], ["Si", 0.5, 0.5, 0.2196], ["Si", 0.6667, 0.8333, 0.2196], ["Si", 0.5, 1.0, 0.2196], ["Si", 0.6667, 0.3333, 0.2196], ["Si", 0.8333, 0.6667, 0.2196], ["Si", 0.8333, 0.1667, 0.2196], ["C", 0.1667, 0.6667, 0.2333], ["C", 0.3333, 0.0, 0.2333], ["C", 0.1667, 0.1667, 0.2333], ["C", 0.3333, 0.5, 0.2333], ["C", 0.5, 0.8333, 0.2333], ["C", 0.5, 0.3333, 0.2333], ["C", 0.6667, 0.6667, 0.2333], ["C", 0.8333, 0.0, 0.2333], ["C", 0.6667, 0.1667, 0.2333], ["C", 0.8333, 0.5, 0.2333], ["C", 0.0, 0.8333, 0.2333], ["C", 0.0, 0.3333, 0.2333], ["H", 0.1667, 0.6667, 0.2566], ["H", 0.3333, 0.0, 0.2566], ["H", 0.1667, 0.1667, 0.2566], ["H", 0.3333, 0.5, 0.2566], ["H", 0.5, 0.8333, 0.2566], ["H", 0.5, 0.3333, 0.2566], ["H", 0.6667, 0.6667, 0.2566], ["H", 0.8333, 0.0, 0.2566], ["H", 0.6667, 0.1667, 0.2566], ["H", 0.8333, 0.5, 0.2566], ["H", 0.0, 0.8333, 0.2566], ["H", 0.0, 0.3333, 0.2566], ["Y", 0.8025, 0.2681, 0.7965], ["O", 0.9173, 0.9822, 0.7391], ["O", 0.2743, 0.8058, 0.8019], ["Y", 0.198, 0.5796, 0.8268], ["Y", 0.0435, 0.7226, 0.7894], ["La", 0.1786, 0.4048, 0.6568], ["Y", 0.1111, 0.9542, 0.862], ["O", 0.1757, 0.847, 0.6344], ["O", 0.4214, 0.6665, 0.8464], ["O", 0.8007, 0.2741, 0.8472], ["O", 0.6369, 0.5255, 0.8493], ["O", 0.2121, 0.0942, 0.6954], ["O", 0.7963, 0.2591, 0.7447], ["O", 0.5769, 0.068, 0.792], ["O", 0.156, 0.171, 0.8777], ["O", 0.4755, 0.3196, 0.9012], ["Y", 0.6627, 0.5294, 0.6616], ["La", 0.0016, 0.747, 0.9291], ["O", 0.8329, 0.168, 0.9651], ["O", 0.6371, 0.7073, 0.6834], ["O", 0.9478, 0.76, 0.8282], ["La", 0.8903, 0.5568, 0.8568], ["O", 0.8104, 0.6478, 0.9634], ["La", 0.3667, 0.4143, 0.8655], ["O", 0.9913, 0.3088, 0.6892], ["La", 0.5708, 0.2275, 0.8679], ["Y", 0.7648, 0.251, 0.6685], ["O", 0.3585, 0.0398, 0.8479], ["La", 0.8592, 0.9411, 0.6671], ["O", 0.8498, 0.17, 0.6339], ["Y", 0.9579, 0.2004, 0.7322], ["O", 0.3326, 0.1849, 0.6326], ["O", 0.9036, 0.7811, 0.8865], ["O", 0.3986, 0.7928, 0.923], ["La", 0.1058, 0.9186, 0.7305], ["O", 0.9537, 0.1752, 0.7859], ["Y", 0.9581, 0.1906, 0.8613], ["O", 0.6588, 0.8958, 0.8804], ["O", 0.8446, 0.6742, 0.6343], ["Y", 0.3764, 0.0129, 0.9367], ["O", 0.299, 0.458, 0.9087], ["O", 0.0111, 0.4897, 0.6345], ["La", 0.2672, 0.6029, 0.7368], ["O", 0.6824, 0.3285, 0.9639], ["Y", 0.913, 0.9421, 0.7925], ["La", 0.5022, 0.8232, 0.7979], ["La", 0.0387, 0.6733, 0.669], ["O", 0.5074, 0.801, 0.7467], ["O", 0.9299, 0.7817, 0.6958], ["La", 0.6886, 0.9751, 0.9281], ["O", 0.7009, 0.0228, 0.6929], ["O", 0.1981, 0.9445, 0.906], ["O", 0.5001, 0.9952, 0.6357], ["O", 0.6654, 0.8419, 0.6332], ["La", 0.1606, 0.1977, 0.9279], ["O", 0.1956, 0.3303, 0.7425], ["O", 0.3184, 0.5687, 0.6901], ["O", 0.0011, 0.9946, 0.961], ["O", 0.5392, 0.2078, 0.6936], ["Y", 0.7396, 0.7804, 0.855], ["O", 0.9281, 0.9962, 0.8404], ["Y", 0.3526, 0.0472, 0.6638], ["O", 0.8195, 0.4784, 0.9089], ["Y", 0.6265, 0.4508, 0.9347], ["La", 0.6, 0.5188, 0.7961], ["O", 0.3395, 0.1701, 0.9628], ["O", 0.4922, 0.4994, 0.9646], ["Y", 0.1959, 0.3101, 0.7912], ["La", 0.6999, 0.7563, 0.7305], ["O", 0.1311, 0.9776, 0.7858], ["O", 0.3721, 0.0995, 0.7488], ["O", 0.1391, 0.6697, 0.8654], ["La", 0.3884, 0.2858, 0.7222], ["La", 0.3965, 0.8351, 0.8759], ["O", 0.323, 0.6532, 0.6333], ["O", 0.6239, 0.7975, 0.9642], ["O", 0.5615, 0.0872, 0.9049], ["O", 0.8614, 0.7211, 0.7643], ["O", 0.0169, 0.0179, 0.6317], ["Y", 0.3638, 0.0702, 0.7979], ["O", 0.4851, 0.4957, 0.6334], ["O", 0.3478, 0.8698, 0.6941], ["O", 0.6708, 0.3426, 0.6343], ["Y", 0.8854, 0.3467, 0.9353], ["O", 0.1893, 0.8425, 0.9648], ["O", 0.9331, 0.2056, 0.9084], ["Y", 0.4817, 0.7909, 0.6668], ["O", 0.5258, 0.0032, 0.9668], ["O", 0.6895, 0.7795, 0.8057], ["La", 0.5485, 0.0426, 0.7292], ["O", 0.0793, 0.6604, 0.7411], ["O", 0.8169, 0.4748, 0.6859], ["La", 0.8148, 0.4903, 0.7371], ["O", 0.1776, 0.3671, 0.9642], ["O", 0.3122, 0.5494, 0.7866], ["O", 0.5905, 0.5037, 0.7389], ["O", 0.1486, 0.3604, 0.8367], ["O", 0.3808, 0.2912, 0.8065], ["Y", 0.3654, 0.598, 0.9451], ["O", 0.71, 0.4024, 0.7854], ["O", 0.0155, 0.5235, 0.9641], ["O", 0.9867, 0.51, 0.8076]]}, "structure_after_r2scan": {"lattice_angstrom": [[9.228, 5.328, 0.0], [-9.228, 5.328, 0.0], [0.0, 0.0, 45.869]], "sites_fractional": [["Si", 0.0021, 0.5015, 0.5975], ["Si", 0.167, 0.8354, 0.5986], ["Si", 0.0011, 0.0037, 0.5971], ["Si", 0.1692, 0.3345, 0.5866], ["Si", 0.3308, 0.6674, 0.5985], ["Si", 0.3363, 0.1726, 0.598], ["Si", 0.5026, 0.5001, 0.5986], ["Si", 0.6678, 0.8359, 0.598], ["Si", 0.5015, 0.0023, 0.5994], ["Si", 0.6664, 0.3357, 0.5982], ["Si", 0.8364, 0.6705, 0.5982], ["Si", 0.834, 0.1657, 0.5978], ["C", 0.1665, 0.6687, 0.5839], ["C", 0.3349, 0.0026, 0.585], ["C", 0.1685, 0.1672, 0.5823], ["C", 0.3363, 0.5033, 0.5837], ["C", 0.4992, 0.8344, 0.5847], ["C", 0.5015, 0.3355, 0.5834], ["C", 0.6681, 0.6686, 0.5844], ["C", 0.834, 0.0014, 0.5835], ["C", 0.6678, 0.1681, 0.5847], ["C", 0.8353, 0.5019, 0.5844], ["C", 0.002, 0.8366, 0.5842], ["C", 0.0002, 0.3338, 0.583], ["Si", 0.1666, 0.6679, 0.5429], ["Si", 0.3342, 0.0004, 0.5435], ["Si", 0.167, 0.1655, 0.5412], ["Si", 0.3352, 0.5016, 0.5417], ["Si", 0.4995, 0.834, 0.5433], ["Si", 0.501, 0.3337, 0.5428], ["Si", 0.6674, 0.6668, 0.5432], ["Si", 0.8325, 0.9993, 0.5427], ["Si", 0.666, 0.1661, 0.5433], ["Si", 0.8336, 0.5008, 0.5432], ["Si", 0.9999, 0.8334, 0.543], ["Si", 0.9987, 0.333, 0.5414], ["C", 0.1667, 0.5, 0.5289], ["C", 0.3333, 0.8333, 0.5289], ["C", 0.1667, 1.0, 0.5289], ["C", 0.3333, 0.3333, 0.5289], ["C", 0.5, 0.6667, 0.5289], ["C", 0.5, 0.1667, 0.5289], ["C", 0.6667, 0.5, 0.5289], ["C", 0.8333, 0.8333, 0.5289], ["C", 0.6667, 1.0, 0.5289], ["C", 0.8333, 0.3333, 0.5289], ["C", 0.0, 0.6667, 0.5289], ["C", 0.0, 0.1667, 0.5289], ["Si", 0.1667, 0.5, 0.4877], ["Si", 0.3333, 0.8333, 0.4877], ["Si", 0.1667, 1.0, 0.4877], ["Si", 0.3333, 0.3333, 0.4877], ["Si", 0.5, 0.6667, 0.4877], ["Si", 0.5, 0.1667, 0.4877], ["Si", 0.6667, 0.5, 0.4877], ["Si", 0.8333, 0.8333, 0.4877], ["Si", 0.6667, 1.0, 0.4877], ["Si", 0.8333, 0.3333, 0.4877], ["Si", 0.0, 0.6667, 0.4877], ["Si", 0.0, 0.1667, 0.4877], ["C", 0.1667, 0.6667, 0.4739], ["C", 0.3333, 0.0, 0.4739], ["C", 0.1667, 0.1667, 0.4739], ["C", 0.3333, 0.5, 0.4739], ["C", 0.5, 0.8333, 0.4739], ["C", 0.5, 0.3333, 0.4739], ["C", 0.6667, 0.6667, 0.4739], ["C", 0.8333, 0.0, 0.4739], ["C", 0.6667, 0.1667, 0.4739], ["C", 0.8333, 0.5, 0.4739], ["C", 0.0, 0.8333, 0.4739], ["C", 0.0, 0.3333, 0.4739], ["Si", 0.1667, 0.6667, 0.4328], ["Si", 0.3333, 0.0, 0.4328], ["Si", 0.1667, 0.1667, 0.4328], ["Si", 0.3333, 0.5, 0.4328], ["Si", 0.5, 0.8333, 0.4328], ["Si", 0.5, 0.3333, 0.4328], ["Si", 0.6667, 0.6667, 0.4328], ["Si", 0.8333, 0.0, 0.4328], ["Si", 0.6667, 0.1667, 0.4328], ["Si", 0.8333, 0.5, 0.4328], ["Si", 0.0, 0.8333, 0.4328], ["Si", 0.0, 0.3333, 0.4328], ["C", 1.0, 0.5, 0.4192], ["C", 0.1667, 0.8333, 0.4192], ["C", 0.0, 0.0, 0.4192], ["C", 0.1667, 0.3333, 0.4192], ["C", 0.3333, 0.6667, 0.4192], ["C", 0.3333, 0.1667, 0.4192], ["C", 0.5, 0.5, 0.4192], ["C", 0.6667, 0.8333, 0.4192], ["C", 0.5, 1.0, 0.4192], ["C", 0.6667, 0.3333, 0.4192], ["C", 0.8333, 0.6667, 0.4192], ["C", 0.8333, 0.1667, 0.4192], ["Si", 1.0, 0.5, 0.3779], ["Si", 0.1667, 0.8333, 0.3779], ["Si", 0.0, 0.0, 0.3779], ["Si", 0.1667, 0.3333, 0.3779], ["Si", 0.3333, 0.6667, 0.3779], ["Si", 0.3333, 0.1667, 0.3779], ["Si", 0.5, 0.5, 0.3779], ["Si", 0.6667, 0.8333, 0.3779], ["Si", 0.5, 1.0, 0.3779], ["Si", 0.6667, 0.3333, 0.3779], ["Si", 0.8333, 0.6667, 0.3779], ["Si", 0.8333, 0.1667, 0.3779], ["C", 0.1667, 0.6667, 0.3641], ["C", 0.3333, 0.0, 0.3641], ["C", 0.1667, 0.1667, 0.3641], ["C", 0.3333, 0.5, 0.3641], ["C", 0.5, 0.8333, 0.3641], ["C", 0.5, 0.3333, 0.3641], ["C", 0.6667, 0.6667, 0.3641], ["C", 0.8333, 0.0, 0.3641], ["C", 0.6667, 0.1667, 0.3641], ["C", 0.8333, 0.5, 0.3641], ["C", 0.0, 0.8333, 0.3641], ["C", 0.0, 0.3333, 0.3641], ["H", 0.1667, 0.6667, 0.3408], ["H", 0.3333, 0.0, 0.3408], ["H", 0.1667, 0.1667, 0.3408], ["H", 0.3333, 0.5, 0.3408], ["H", 0.5, 0.8333, 0.3408], ["H", 0.5, 0.3333, 0.3408], ["H", 0.6667, 0.6667, 0.3408], ["H", 0.8333, 0.0, 0.3408], ["H", 0.6667, 0.1667, 0.3408], ["H", 0.8333, 0.5, 0.3408], ["H", 0.0, 0.8333, 0.3408], ["H", 0.0, 0.3333, 0.3408], ["Si", 0.0011, 0.5003, 0.9993], ["Si", 0.1678, 0.8369, 0.0002], ["Si", 0.9955, 0.9962, 0.9969], ["Si", 0.1612, 0.3309, 0.9991], ["Si", 0.3332, 0.6695, 0.0101], ["Si", 0.3329, 0.1654, 0.9983], ["Si", 0.5013, 0.4981, 0.9994], ["Si", 0.6591, 0.823, 0.9996], ["Si", 0.5035, 0.0003, 0.0009], ["Si", 0.6691, 0.3291, 0.9995], ["Si", 0.8292, 0.6613, 0.9981], ["Si", 0.8297, 0.1614, 0.0007], ["C", 0.1647, 0.6671, 0.0143], ["C", 0.3351, 0.0011, 0.0137], ["C", 0.1647, 0.1653, 0.0121], ["C", 0.3322, 0.499, 0.0131], ["C", 0.5008, 0.8337, 0.0156], ["C", 0.5006, 0.3316, 0.0126], ["C", 0.6654, 0.6622, 0.0137], ["C", 0.8289, 0.9934, 0.0128], ["C", 0.6669, 0.1655, 0.0148], ["C", 0.834, 0.4984, 0.0131], ["C", 0.997, 0.8307, 0.0124], ["C", 0.9981, 0.3322, 0.0135], ["Si", 0.1652, 0.6667, 0.056], ["Si", 0.3337, 0.0012, 0.0546], ["Si", 0.1655, 0.1656, 0.0538], ["Si", 0.3334, 0.4991, 0.0557], ["Si", 0.5011, 0.8345, 0.0564], ["Si", 0.5007, 0.3329, 0.0541], ["Si", 0.6675, 0.6659, 0.0546], ["Si", 0.8328, 0.9981, 0.0541], ["Si", 0.6667, 0.1671, 0.0551], ["Si", 0.8331, 0.4994, 0.0543], ["Si", 0.9989, 0.8333, 0.0539], ["Si", 0.9989, 0.3325, 0.0546], ["C", 0.1667, 0.5, 0.0685], ["C", 0.3333, 0.8333, 0.0685], ["C", 0.1667, 1.0, 0.0685], ["C", 0.3333, 0.3333, 0.0685], ["C", 0.5, 0.6667, 0.0685], ["C", 0.5, 0.1667, 0.0685], ["C", 0.6667, 0.5, 0.0685], ["C", 0.8333, 0.8333, 0.0685], ["C", 0.6667, 1.0, 0.0685], ["C", 0.8333, 0.3333, 0.0685], ["C", 0.0, 0.6667, 0.0685], ["C", 0.0, 0.1667, 0.0685], ["Si", 0.1667, 0.5, 0.1098], ["Si", 0.3333, 0.8333, 0.1098], ["Si", 0.1667, 1.0, 0.1098], ["Si", 0.3333, 0.3333, 0.1098], ["Si", 0.5, 0.6667, 0.1098], ["Si", 0.5, 0.1667, 0.1098], ["Si", 0.6667, 0.5, 0.1098], ["Si", 0.8333, 0.8333, 0.1098], ["Si", 0.6667, 1.0, 0.1098], ["Si", 0.8333, 0.3333, 0.1098], ["Si", 0.0, 0.6667, 0.1098], ["Si", 0.0, 0.1667, 0.1098], ["C", 0.1667, 0.6667, 0.1235], ["C", 0.3333, 0.0, 0.1235], ["C", 0.1667, 0.1667, 0.1235], ["C", 0.3333, 0.5, 0.1235], ["C", 0.5, 0.8333, 0.1235], ["C", 0.5, 0.3333, 0.1235], ["C", 0.6667, 0.6667, 0.1235], ["C", 0.8333, 0.0, 0.1235], ["C", 0.6667, 0.1667, 0.1235], ["C", 0.8333, 0.5, 0.1235], ["C", 0.0, 0.8333, 0.1235], ["C", 0.0, 0.3333, 0.1235], ["Si", 0.1667, 0.6667, 0.1647], ["Si", 0.3333, 0.0, 0.1647], ["Si", 0.1667, 0.1667, 0.1647], ["Si", 0.3333, 0.5, 0.1647], ["Si", 0.5, 0.8333, 0.1647], ["Si", 0.5, 0.3333, 0.1647], ["Si", 0.6667, 0.6667, 0.1647], ["Si", 0.8333, 0.0, 0.1647], ["Si", 0.6667, 0.1667, 0.1647], ["Si", 0.8333, 0.5, 0.1647], ["Si", 0.0, 0.8333, 0.1647], ["Si", 0.0, 0.3333, 0.1647], ["C", 1.0, 0.5, 0.1783], ["C", 0.1667, 0.8333, 0.1783], ["C", 0.0, 0.0, 0.1783], ["C", 0.1667, 0.3333, 0.1783], ["C", 0.3333, 0.6667, 0.1783], ["C", 0.3333, 0.1667, 0.1783], ["C", 0.5, 0.5, 0.1783], ["C", 0.6667, 0.8333, 0.1783], ["C", 0.5, 1.0, 0.1783], ["C", 0.6667, 0.3333, 0.1783], ["C", 0.8333, 0.6667, 0.1783], ["C", 0.8333, 0.1667, 0.1783], ["Si", 1.0, 0.5, 0.2196], ["Si", 0.1667, 0.8333, 0.2196], ["Si", 0.0, 0.0, 0.2196], ["Si", 0.1667, 0.3333, 0.2196], ["Si", 0.3333, 0.6667, 0.2196], ["Si", 0.3333, 0.1667, 0.2196], ["Si", 0.5, 0.5, 0.2196], ["Si", 0.6667, 0.8333, 0.2196], ["Si", 0.5, 1.0, 0.2196], ["Si", 0.6667, 0.3333, 0.2196], ["Si", 0.8333, 0.6667, 0.2196], ["Si", 0.8333, 0.1667, 0.2196], ["C", 0.1667, 0.6667, 0.2333], ["C", 0.3333, 0.0, 0.2333], ["C", 0.1667, 0.1667, 0.2333], ["C", 0.3333, 0.5, 0.2333], ["C", 0.5, 0.8333, 0.2333], ["C", 0.5, 0.3333, 0.2333], ["C", 0.6667, 0.6667, 0.2333], ["C", 0.8333, 0.0, 0.2333], ["C", 0.6667, 0.1667, 0.2333], ["C", 0.8333, 0.5, 0.2333], ["C", 0.0, 0.8333, 0.2333], ["C", 0.0, 0.3333, 0.2333], ["H", 0.1667, 0.6667, 0.2566], ["H", 0.3333, 0.0, 0.2566], ["H", 0.1667, 0.1667, 0.2566], ["H", 0.3333, 0.5, 0.2566], ["H", 0.5, 0.8333, 0.2566], ["H", 0.5, 0.3333, 0.2566], ["H", 0.6667, 0.6667, 0.2566], ["H", 0.8333, 0.0, 0.2566], ["H", 0.6667, 0.1667, 0.2566], ["H", 0.8333, 0.5, 0.2566], ["H", 0.0, 0.8333, 0.2566], ["H", 0.0, 0.3333, 0.2566], ["Y", 0.7787, 0.2392, 0.7963], ["O", 0.8892, 0.9499, 0.7398], ["O", 0.2481, 0.7751, 0.8004], ["Y", 0.1796, 0.5582, 0.8266], ["Y", 0.0134, 0.6885, 0.7899], ["La", 0.1128, 0.3361, 0.655], ["Y", 0.0896, 0.9295, 0.8632], ["O", 0.1666, 0.8333, 0.6343], ["O", 0.4039, 0.6424, 0.845], ["O", 0.7733, 0.238, 0.8465], ["O", 0.6153, 0.4953, 0.849], ["O", 0.1762, 0.0504, 0.6942], ["O", 0.7767, 0.2297, 0.7437], ["O", 0.5515, 0.0415, 0.7909], ["O", 0.1414, 0.1525, 0.8763], ["O", 0.4614, 0.2891, 0.9025], ["Y", 0.676, 0.5327, 0.6629], ["La", 0.0035, 0.7167, 0.9282], ["O", 0.8262, 0.1591, 0.9656], ["O", 0.5982, 0.6832, 0.6839], ["O", 0.9188, 0.7316, 0.8279], ["La", 0.8679, 0.5264, 0.8572], ["O", 0.8134, 0.6434, 0.9626], ["La", 0.3547, 0.3917, 0.8643], ["O", 0.9701, 0.1849, 0.6867], ["La", 0.5429, 0.1879, 0.868], ["Y", 0.71, 0.2091, 0.6653], ["O", 0.3287, 0.0082, 0.8474], ["La", 0.8623, 0.9347, 0.6688], ["O", 0.8502, 0.1792, 0.633], ["Y", 0.9394, 0.1688, 0.7337], ["O", 0.3244, 0.1797, 0.6327], ["O", 0.8876, 0.7449, 0.8862], ["O", 0.3209, 0.7491, 0.9269], ["La", 0.0719, 0.8796, 0.7307], ["O", 0.9339, 0.147, 0.7872], ["Y", 0.9481, 0.1747, 0.8606], ["O", 0.6115, 0.8053, 0.8904], ["O", 0.8421, 0.6753, 0.6339], ["Y", 0.3624, 0.9944, 0.9367], ["O", 0.2972, 0.4499, 0.9075], ["O", 0.0114, 0.486, 0.6328], ["La", 0.24, 0.5787, 0.7368], ["O", 0.6798, 0.3238, 0.9637], ["Y", 0.889, 0.9113, 0.7943], ["La", 0.4788, 0.7954, 0.797], ["La", 0.0596, 0.6467, 0.6708], ["O", 0.4811, 0.7762, 0.7453], ["O", 0.8818, 0.7277, 0.6969], ["La", 0.691, 0.9619, 0.9293], ["O", 0.6573, 0.9943, 0.6903], ["O", 0.174, 0.9435, 0.9083], ["O", 0.5035, 0.005, 0.6358], ["O", 0.6717, 0.8484, 0.6334], ["La", 0.1556, 0.1723, 0.9274], ["O", 0.1749, 0.307, 0.7427], ["O", 0.1775, 0.5054, 0.6894], ["O", 0.9924, 0.9977, 0.9616], ["O", 0.5093, 0.181, 0.6929], ["Y", 0.7161, 0.7448, 0.8569], ["O", 0.8968, 0.9664, 0.8431], ["Y", 0.3223, 0.0238, 0.6627], ["O", 0.8082, 0.4527, 0.9089], ["Y", 0.6184, 0.4391, 0.9339], ["La", 0.5834, 0.4933, 0.7952], ["O", 0.3356, 0.1619, 0.9627], ["O", 0.488, 0.4935, 0.9639], ["Y", 0.1785, 0.2873, 0.7912], ["La", 0.672, 0.725, 0.7301], ["O", 0.1037, 0.9447, 0.7857], ["O", 0.3417, 0.068, 0.748], ["O", 0.1174, 0.6401, 0.8663], ["La", 0.3553, 0.2519, 0.7206], ["La", 0.3748, 0.789, 0.8796], ["O", 0.3229, 0.6543, 0.6336], ["O", 0.6185, 0.7931, 0.9654], ["O", 0.5324, 0.0331, 0.9026], ["O", 0.8338, 0.69, 0.7646], ["O", 0.0147, 0.0272, 0.6319], ["Y", 0.3357, 0.0383, 0.7976], ["O", 0.5003, 0.4983, 0.6336], ["O", 0.3143, 0.8384, 0.6917], ["O", 0.6627, 0.3386, 0.6336], ["Y", 0.883, 0.3329, 0.9359], ["O", 0.1761, 0.8391, 0.9653], ["O", 0.9147, 0.1818, 0.9078], ["Y", 0.486, 0.7973, 0.6647], ["O", 0.5184, 0.9939, 0.9663], ["O", 0.6649, 0.751, 0.8065], ["La", 0.5228, 0.0183, 0.7295], ["O", 0.0535, 0.6337, 0.7412], ["O", 0.8152, 0.4361, 0.6847], ["La", 0.7912, 0.4612, 0.7348], ["O", 0.168, 0.352, 0.9637], ["O", 0.2931, 0.5247, 0.7862], ["O", 0.5638, 0.4688, 0.7363], ["O", 0.1363, 0.3406, 0.8361], ["O", 0.3609, 0.2651, 0.8057], ["Y", 0.3384, 0.5696, 0.9448], ["O", 0.6964, 0.38, 0.7843], ["O", 0.0191, 0.5158, 0.9637], ["O", 0.9647, 0.48, 0.809]]}, "definitions": "The barrier for holes is the channel's valence edge less the insulator's, and that for electrons is the insulator's conduction edge less the channel's. By our own rule, the glass's valence edge passes over one filled level for every 20 anions, which in oxides usually puts it 0.2 to 0.7 eV under the highest, and with nitrogen can put it further. Its conduction edge passes over up to as many empty levels that are spread over fewer than ten atoms.", "notes_on_the_results": {"caveats": ["Half or more of this design's stacks partly crystallised, so its mean barriers aren't those of a wholly amorphous insulator."]}, "run_times": ["r²SCAN and HSE06 on the channel's crystal (8 atoms): 8 s on 16 vCPUs (Intel Xeon).", "melt, quench and vibrations of the glass with PET-MAD, 6 runs (95 atoms): 1,310 to 1,797 s each on 4 vCPUs (AMD EPYC).", "r²SCAN relaxation of the glass in the DFT code, 6 runs (95 atoms): 314 to 618 s each on 16 vCPUs (AMD EPYC, Intel Xeon).", "levels of the glass in the DFT code, once with HSE06 and twice with dielectric-dependent PBE0, 6 runs (95 atoms): 247 to 301 s each on 16 vCPUs (AMD EPYC).", "melt and quench of the insulator on the channel with PET-MAD, 10 runs (270 atoms): 1,211 to 9,970 s each on 16 vCPUs (AMD EPYC).", "r²SCAN relaxation of the stack in the DFT code, 10 runs (366 atoms): 231 to 517 s each on 16 vCPUs (AMD EPYC, Intel Xeon)."]}